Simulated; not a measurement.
{"formula": "K2Mn3(SO4)3(OH)2·2H2O", "space_group": "Cmc2_1", "property": "Bader charges", "method": {"name": "r²SCAN+U (U = 1.7 eV on Mn), with Bader's analysis of the density", "program": "our DFT code", "known_error": "In our tests on over 100 crystals, our DFT code's and VASP's mean charges of an element differed by 0.01 e in the median, and by about 0.3 e at most, in perchlorates, where our DFT code's match a calculation with all the electrons."}, "notes": ["Sites are numbered by element in the order of the structure's list, and are given only where an element's atoms differ by 0.05 e or more.", "A Bader charge is not an oxidation state: in a salt it's usually smaller, and in an alloy it also counts how the atoms share the space.", "Our own script averages the atoms' charges, and gives any maximum of the density on a bond between two like atoms of a non-metal or metalloid to those atoms.", "The remaining notes are on the crystal's structure and ground state.", "In our tests on oxides of divalent Mn or Ni, the gap in r²SCAN with a U was mostly too narrow, by up to 1.8 eV.", "r²SCAN+U can choose the wrong magnetic order, or give one to a crystal that really has none."], "caution": "The crystal's structure or ground state is in some doubt; see the notes after the results.", "structure": {"cell": {"a": 18.069, "b": 7.731, "c": 9.936}, "sites": [["K", "8b", 0.1924, 0.0452, 0], ["Mn", "4a", 0, 0.1949, 0.2662], ["Mn", "8b", 0.0888, 0.4643, 0.5504], ["H", "4a", 0, 0.1956, 0.5185], ["H", "4a", 0, 0.4748, 0.7653], ["H", "8b", 0.091, 0.1708, 0.7104], ["H", "8b", 0.17, 0.2538, 0.7166], ["S", "4a", 0, 0.1839, 0.9391], ["S", "8b", 0.1786, 0.3002, 0.276], ["O", "4a", 0, 0.0651, 0.056], ["O", "4a", 0, 0.0835, 0.8109], ["O", "4a", 0, 0.3023, 0.4672], ["O", "4a", 0, 0.4528, 0.1861], ["O", "8b", 0.0672, 0.2928, 0.9404], ["O", "8b", 0.1217, 0.1609, 0.2683], ["O", "8b", 0.1281, 0.2289, 0.6558], ["O", "8b", 0.1605, 0.4224, 0.385], ["O", "8b", 0.1818, 0.3922, 0.1446], ["O", "8b", 0.2508, 0.2199, 0.3051]], "relaxed_in": "r²SCAN+U (U = 1.7 eV on Mn)", "starting_structure": "a calculated one from the Materials Project"}, "values": {"mean_charges_e": {"K": 0.9, "Mn": 1.6, "H": 0.62, "S": 4.07, "O": -1.41}, "charges_of_unlike_sites_e": {"H1": 0.59, "H2": 0.57, "H3": 0.62, "H4": 0.65, "O1": -1.44, "O2": -1.44, "O3": -1.34, "O4": -1.33, "O5": -1.44, "O6": -1.45, "O7": -1.28, "O8": -1.45, "O9": -1.44, "O10": -1.43}, "mean_basin_volumes_Å3": {"K": 20.4, "Mn": 10.3, "H": 2.0, "S": 3.5, "O": 15.8}}, "ground_state": {"method": "r²SCAN+U", "program": "our DFT code", "energy_above_hull_meV_per_atom": 0, "magnetic_order": "ferrimagnetic", "kind_of_order_is_decided_in_this_method": false}, "notes_on_the_results": {"notes": ["The remaining notes are on the crystal's structure and ground state.", "The magnetic order is undecided, since the lowest states are too close to rank with confidence.", "The gap depends on the order: in r²SCAN+U and on the same k-points, another state, with opposed spins and no net moment, has a gap that is 0.05 eV wider."]}, "run_times": {"this_property": ["Our DFT code, r²SCAN+U single point with Bader charges (60 atoms, 72 k-points, spin-polarised): 2.9 min on 16 vCPUs (AMD EPYC)."]}}